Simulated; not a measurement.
{"formula": "YScPt2Ga4", "space_group": "Amm2", "property": "electric field gradients and quadrupole couplings", "method": {"name": "r²SCAN", "program": "dft", "known_error": "These runs use's own PAW data, which differ from the ground state's."}, "notes": ["The gradients are for atoms at rest. Vzz is the tensor's principal value of largest size. A coupling is the size of eQVzz/h, for the isotope's tabulated quadrupole moment Q (Stone, IAEA, INDC(NDS)-0833, 2021). A site's number counts its element's sites in the structure's order.", "Spin–orbit coupling is left out, which can move the gradients at and beside Pt. In our tests it moved some heavy elements' by next to nothing, and Bi's in Bi₂Se₃ by over half."], "caution": "Some of these results are doubtful; see the notes after them.", "structure": {"cell": {"a": 6.584, "b": 4.303, "c": 9.94}, "sites": [["Y", "2a", 0, 0, 0], ["Sc", "2b", 0.5, 0, 0.1705], ["Pt", "2a", 0, 0, 0.2878], ["Pt", "2b", 0.5, 0, 0.8823], ["Ga", "4c", 0.2037, 0, 0.7122], ["Ga", "4c", 0.3052, 0, 0.4529]], "relaxed_in": "r²SCAN", "starting_structure": "a calculated one from the Open Quantum Materials Database"}, "values": {"sites": {"Y": {"Vzz_1e21_V_per_m2": -6.21, "asymmetry": 0.93}, "Sc": {"Vzz_1e21_V_per_m2": -2.53, "asymmetry": 0.87, "isotope": "45Sc", "quadrupole_coupling_size_MHz": 13.4, "highest_NQR_line_MHz": 2.64}, "Pt1": {"Vzz_1e21_V_per_m2": 12.7, "asymmetry": 0.07, "Vzz_axis": "along a"}, "Pt2": {"Vzz_1e21_V_per_m2": 12.1, "asymmetry": 0.08, "Vzz_axis": "along a"}, "Ga1": {"Vzz_1e21_V_per_m2": 2.73, "asymmetry": 0.14, "isotope": "69Ga", "quadrupole_coupling_size_MHz": 11.3, "highest_NQR_line_MHz": 5.66}, "Ga2": {"Vzz_1e21_V_per_m2": 4.43, "asymmetry": 0.1, "isotope": "69Ga", "quadrupole_coupling_size_MHz": 18.3, "highest_NQR_line_MHz": 9.16}}}, "ground_state": {"method": "r²SCAN", "program": "dft", "energy_above_hull_meV_per_atom": 7, "magnetic_order": "none"}, "notes_on_the_results": {"notes": ["By Löwdin's projections in the DFT code, Pt1's d orbitals hold 8.94 electrons, and dxy + dx²−y² − (dxz + dyz)/2 − dz² is +0.04, with z along the axis of Vzz; Pt2's d orbitals hold 8.95 electrons, and dxy + dx²−y² − (dxz + dyz)/2 − dz² is +0.02, with z along the axis of Vzz. These counts move charge from anions to cations, so they compare only between sites with like neighbours, and to about 0.03 electron. A positive imbalance makes Vzz more positive, but uneven p orbitals, which aren't counted, often outweigh it.", "The gradient at Pt1 and Pt2 is what is left of large parts that cancel.", "At Y, Sc, Ga1 and Ga2, a coarser mesh of k-points may change the gradient by up to a quarter, or by 0.04 × 10²¹ V/m² where it is small.", "We haven't compared a gradient at Pt1 and Pt2 with measurement, so the known error doesn't cover it.", "Where the asymmetry is near 1, Vzz's sign and axis say little."]}, "run_times": {"this_property": ["r²SCAN single point with electric field gradients (8 atoms, 3,000 k-points): 3.4 min on 4 vCPUs (Intel Xeon).", "r²SCAN single point with electric field gradients on a coarser k-mesh as a check (8 atoms, 1,350 k-points): 2.5 min on 4 vCPUs (Intel Xeon).", "r²SCAN single point (8 atoms, 600 k-points): 59 s on 4 vCPUs (AMD EPYC).", "Together these used 27 vCPU-minutes."]}}